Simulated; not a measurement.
{"formula": "BaGa2Ge2O8", "space_group": "P2_1/c", "property": "point defect", "of": {"defect": "Co on Ga's site", "site": ["Ga", "4e", 0.4328, 0.0798, 0.7288]}, "method": {"name": "HSE06 supercell at one k-point, with the atoms held where r²SCAN left them after a search in PBEsol, and corrected for its size", "program": "VASP 6.6.1, with our DFT code for the band gap and the permittivities, and pydefect 0.10.1 for the correction", "known_error": "Twelve levels of V to Ni in five semiconductors, none an oxide or halide, lay 0.2 eV too near the valence band on average and up to 0.75."}, "notes": ["VASP then ran HSE06 on five of the defect's structures and on the perfect cell, with the atoms held. Those are the states that were stable in r²SCAN or might become so, with any other spin that lay lowest in PBEsol but that neither of the two could hold, and the hybrid hasn't tested any other charge. The valence-band top is the perfect cell's highest level, moved by r²SCAN's step from its k-point to the true top, and the gap of 5.3 eV is HSE06's by our DFT code.", "Where Co has a partly filled d or f shell, its levels are less sure, since its structures and spins come from semilocal functionals, and a hybrid too can misplace such a shell.", "An electron that might trap itself beside it wasn't sought. Only the nearest neighbours are listed, so longer bonds may be left out.", "The remaining notes are on the crystal's structure and ground state.", "The gap in r²SCAN is typically 20 to 30% too narrow, by our tests."], "caution": "Some of these results are doubtful; see the notes after them.", "structure": {"cell": {"a": 8.794, "b": 9.954, "c": 9.372, "beta": 90.32}, "sites": [["Ba", "4e", 0.2499, 0.0879, 0.1087], ["Ga", "4e", 0.0712, 0.6919, 0.0615], ["Ga", "4e", 0.4328, 0.0798, 0.7288], ["Ge", "4e", 0.0628, 0.0835, 0.7355], ["Ge", "4e", 0.4386, 0.6961, 0.065], ["O", "4e", 0.006, 0.0771, 0.3027], ["O", "4e", 0.0587, 0.6336, 0.6257], ["O", "4e", 0.0629, 0.1916, 0.5898], ["O", "4e", 0.2447, 0.0879, 0.8137], ["O", "4e", 0.2609, 0.6433, 0.0065], ["O", "4e", 0.4297, 0.1906, 0.5746], ["O", "4e", 0.4411, 0.6363, 0.624], ["O", "4e", 0.4928, 0.0896, 0.2992]], "relaxed_in": "r²SCAN", "starting_structure": "a measured one from the Crystallography Open Database"}, "values": {"host_band_gap_eV": 5.32, "stable_charges": [1, 0, -1], "transition_levels": [{"charges": "+1/0", "above_valence_band_eV": 1.09, "below_conduction_band_eV": 4.23}, {"charges": "0/-1", "above_valence_band_eV": 3.22, "below_conduction_band_eV": 2.1}]}, "ground_state": {"method": "r²SCAN", "program": "our DFT code", "energy_above_hull_meV_per_atom": 0, "magnetic_order": "none"}, "notes_on_the_results": {"notes": ["Charges from +2 to −2 were calculated, in a supercell of 104 atoms whose images lie 12.8 Å apart. There, at one mean-value k-point, away from Γ, VASP relaxed 30 defect structures with PBEsol, and then, with r²SCAN, the best at each charge that the defect held. A relaxation stops, often at its first step in the second functional, once it is predicted to gain under 4 meV more in the first or 8 meV in the second, and that gain is counted. One that runs out of steps may have up to 50 meV left. The size correction (after Kumagai and Oba) uses a static permittivity of 7.1 to 7.3 by axis. Of two sites it is on the one that is lowest at a charge of 0, by 0.20 eV in PBEsol. Its other charges were started only there, and on another site its levels may differ.", "As the Fermi level rises through the gap, the defect's charge goes from +1 to 0, then −1. (+1/0) lies 1.09 eV above the valence-band top and 4.23 eV below the conduction-band bottom. (0/−1) lies 3.22 eV above the valence-band top and 2.10 eV below the conduction-band bottom.", "Counting from the valence-band top, the study from r²SCAN's energies, in the same gap, has (+1/0) at 1.76 eV; (0/−1) at 3.57 eV.", "At a charge of 0, with four unpaired electrons and 80% of the atoms' spin on one Co, it has 4 O at 1.81 to 1.87 Å, where Ga had 4 O at 1.82 to 1.85 Å. At a charge of −1, with three unpaired electrons and 93% of the atoms' spin on one Co, it has 4 O at 1.89 to 1.98 Å, where Ga had 4 O at 1.82 to 1.85 Å. At a charge of +1, with five unpaired electrons and 68% of the atoms' spin on one Co, it has 4 O at 1.77 to 1.80 Å, where Ga had 4 O at 1.82 to 1.85 Å.", "In HSE06 some of the charge is in a band at a charge of −2, so that state is left out.", "HSE06 often makes so wide a gap too narrow, by a few tenths of an eV or, in the widest, by over 2 eV, so levels may lie further from one edge or both than is given, and one just inside the true gap may be missed.", "The remaining notes are on the crystal's structure and ground state.", "An estimate puts this formula's other structure higher. It rests on a stored DFT result in our DFT code's r²SCAN+rVV10, shifted by a fit to the scale of our DFT code's r²SCAN. Only the shift depends on a structure that a learned potential relaxed."]}, "run_times": {"this_property": ["Our DFT code, r²SCAN single point (52 atoms, 16 k-points): 18 s on 16 vCPUs (AMD EPYC).", "Our DFT code, HSE06 single point with band energies (52 atoms, 8 k-points, bands at 1 k-point): 3.6 min on 32 vCPUs (AMD EPYC).", "Our DFT code, r²SCAN single point with band energies (52 atoms, 24 k-points, bands at 4 k-points): 23 s on 16 vCPUs (AMD EPYC).", "Our DFT code, r²SCAN DFPT Γ-point phonons, permittivity and Born charges with their ground state (52 atoms, 16 k-points, further k-points of its own for the field's response): 4.8 min on 16 vCPUs (AMD EPYC).", "pydefect, finite-size charge corrections, 34 runs: 2 to 3 s each on 4 vCPUs, summing to 77 s.", "Its runs, timed or not, include those on the perfect crystal, and the semilocal search for the defect's structures."]}}